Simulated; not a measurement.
{"formula": "Rb2TlVOF5", "space_group": "I4mm", "property": "refractive index and optical absorption", "method": {"name": "r²SCAN+U by independent particles, moved to HSE06's gap, without excitons, local fields, phonons or spin–orbit coupling", "program": "dft", "known_error": "We have no test on magnets, and in our tests on 54 other crystals with direct gaps over 1.2 eV, it missed the refractive index measured below the gap by 3% on average."}, "notes": ["In a magnet one shift for all transitions is crude, and those within an ion's own shell, which colour many such crystals, are missing. If p, d or f levels of Tl form a band edge, spin–orbit coupling mixes them, which can brighten a weak or forbidden transition, though not one that parity forbids, and can shrink the spread between polarisations.", "The onsets share the error of HSE06's gap. In our tests on seven magnetic oxides of Ti or V, HSE06's gap was 0.9 to 2.2 eV wider than the measured one.", "Coordinates of k are in the reciprocal axes of the conventional cell.", "The remaining notes are on the crystal's structure and ground state.", "In our tests on five chlorides and bromides, the gap in r²SCAN with a U was up to 1.5 eV too narrow. We have tested no fluoride, whose gap may be several eV too narrow.", "r²SCAN+U can choose the wrong magnetic order, or give one to a crystal that really has none.", "A U can give moments to a compound with one d electron that really has none, as it does the metal SrVO₃, and VO₂, whose ions really pair."], "caution": "The crystal's structure or ground state is in some doubt; see the notes after the results.", "values": {"refractive_index_at_long_wavelengths": 1.63, "electronic_permittivity": 2.67, "refractive_index_at_589_nm": 1.66, "refractive_index_at_589_nm_by_polarisation": {"across c": 1.61, "along c": 1.75}, "birefringence_at_long_wavelengths": 0.132, "birefringence_at_589_nm": 0.143, "abbe_number": 41, "onset_of_direct_absorption_at_1_per_μm_eV": 5.3, "onset_above_band_gap_eV": 1.09, "onset_of_direct_absorption_at_10_per_μm_eV": 6.69, "direct_absorption_at_589_nm_per_μm": 0, "efficiency_of_an_ideal_solar_cell_0.5_μm_thick_by_direct_absorption_percent": 0.0}, "structure": {"cell": {"a": 6.404, "c": 8.982}, "sites": [["Rb", "4b", 0, 0.5, 0], ["Tl", "2a", 0, 0, 0.2431], ["V", "2a", 0, 0, 0.7533], ["O", "2a", 0, 0, 0.9364], ["F", "2a", 0, 0, 0.5275], ["F", "8c", 0.2119, 0.2119, 0.726]], "relaxed_in": "r²SCAN+U (U = 1 eV on V)", "starting_structure": "a calculated one from the Alexandria database"}, "ground_state": {"method": "r²SCAN+U", "program": "dft", "energy_above_hull_meV_per_atom": 29, "magnetic_order": "ferromagnetic", "kind_of_order_is_decided_in_this_method": false}, "notes_on_the_results": {"notes": ["Every transition is moved up by 1.83 eV, which makes the least direct gap 4.21 eV, as in HSE06. That is also its band gap.", "The transition across r²SCAN+U's least direct gap, at a point near k = (0.5, 0.5, 0.4), is forbidden or nearly so: its Kane energy 2|p|²/m is under 0.01 eV. No transition at that point up to 3.0 eV higher has a mean Kane energy of 1 eV.", "Direct absorption that is under 1 per μm, but can still matter in a thick piece, begins at the least direct gap of 4.21 eV.", "Some polarisation reaches 1 per μm at 5.30 eV, and at 5.39 eV all of them do, a spread of 0.09 eV. By axis, it is first reached at 5.30 eV across c and 5.39 eV along c.", "Up to 11 eV, the mean ε₂, smoothed by 0.1 eV, has peaks of 5.0 at 7.6 eV, 3.0 at 8.1 eV, 2.1 at 9.5 eV and 1.9 at 10.6 eV.", "The remaining notes are on the crystal's structure and ground state.", "The magnetic order is undecided, since the lowest states are too close to rank with confidence.", "The gap depends on the order: in r²SCAN+U and on the same k-points, another state, with opposed spins and no net moment, has a gap that is 0.06 eV wider."]}, "run_times": {"this_property": ["HSE06 single point with band energies (10 atoms, 75 k-points, bands at 5 k-points, spin-polarised): 62 s on 16 vCPUs (Intel Xeon).", "r²SCAN+U single point with independent-particle optics (10 atoms, 6×6×6 k-mesh, 85 bands, k·p interpolation between the k-points, spin-polarised): 2.5 min on 4 vCPUs (Intel Xeon).", "r²SCAN+U single point with independent-particle optics (10 atoms, 6×6×6 k-mesh, 1 k-point for the optics, 22 empty bands, spin-polarised): 1.7 min on 4 vCPUs (Intel Xeon).", "Together these used 34 vCPU-minutes."]}}